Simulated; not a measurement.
{"formula": "V6PdAs", "space_group": "Pm-3", "property": "electric field gradients and quadrupole couplings", "method": {"name": "r²SCAN", "program": "dft", "known_error": "In our tests on 74 crystals, none a known magnet or with a U, 83 quadrupole couplings lay typically 10% from the measured ones, but small ones can be far off, and in four salts with nearly degenerate d orbitals Fe's Mössbauer splittings were mostly 1.6 to 3 times too large."}, "notes": ["The gradients are for atoms at rest. Vzz is the tensor's principal value of largest size. A coupling is the size of eQVzz/h, for the isotope's tabulated quadrupole moment Q (Stone, IAEA, INDC(NDS)-0833, 2021).", "The gradients are those of the magnetic state, whose order, uneven filling of the orbitals or slight distortion can give a site a gradient or an asymmetry that the structure's symmetry forbids. Where it makes a site's atoms differ, the largest is given. An NQR line leaves out the hyperfine field of that order, which would split it."], "caution": "Some of these results are doubtful; see the notes after them.", "structure": {"cell": {"a": 4.757}, "sites": [["V", "6f", 0.2523, 0, 0.5], ["Pd", "1a", 0, 0, 0], ["As", "1b", 0.5, 0.5, 0.5]], "relaxed_in": "r²SCAN", "starting_structure": "a calculated one, made by putting other elements into a structure from the Materials Project or the Crystallography Open Database and relaxing it with the learned potential PET-OMat"}, "values": {"sites": {"V": {"Vzz_1e21_V_per_m2": 2.59, "asymmetry": 0.97, "isotope": "51V", "quadrupole_coupling_size_MHz": 3.25, "highest_NQR_line_MHz": 0.626}, "Pd": {"Vzz_1e21_V_per_m2": 0.0}, "As": {"Vzz_1e21_V_per_m2": 0.0}}}, "ground_state": {"method": "r²SCAN", "program": "dft", "energy_above_hull_meV_per_atom": 54, "magnetic_order": "ferromagnetic"}, "notes_on_the_results": {"notes": ["By Löwdin's projections, V's d orbitals hold 4.03 electrons, and dxy + dx²−y² − (dxz + dyz)/2 − dz² is +0.13, with z along the axis of Vzz. These counts move charge from anions to cations, so they compare only between sites with like neighbours, and to about 0.03 electron. A positive imbalance makes Vzz more positive, but uneven p orbitals, which aren't counted, often outweigh it.", "Where the asymmetry is near 1, Vzz's sign and axis say little.", "The remaining notes are on the crystal's structure and ground state.", "DFT often gives a metal weak moments that the real one lacks, so this one's may not be real."]}, "run_times": {"this_property": ["r²SCAN single point with electric field gradients, 2 runs (8 atoms, spin-polarised): 23 s (2,000 k-points) and 30 s (3,456 k-points) on 16 vCPUs (AMD EPYC).", "r²SCAN single point (8 atoms, 864 k-points, spin-polarised): 38 s on 4 vCPUs (AMD EPYC).", "Together these used 17 vCPU-minutes."]}}